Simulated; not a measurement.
{"material": "GaN with Yb on 4.17% of the cation sites, stress-free", "wanted": "its permittivity, stiffness and piezoelectric constants", "series": ["GaN with 2 X on cation sites, in a cell of 48 formula units, stress-free: the element X changes", "GaN with n Yb on cation sites, in a cell of 48 formula units, stress-free: the number n changes"], "method": "Plane-wave PAW DFT in our DFT code, at 0 K, in a neutral periodic cell of 48 formula units, Ga46Yb2N48, with a smooth cutoff centred at 570 eV (510 in HSE06). Structures were searched with the learned potential PET-MAD, and relaxed on the forces of r²SCAN+rVV10. The cations are in one fixed quasi-random arrangement. The cell's a and c are relaxed, and it keeps its hexagonal shape. The 4f shell of Yb is held in the core. Values in r²SCAN, PBEsol, LDA and HSE06 are each relaxed again in that functional, on its own lattice. Gaps are between the last filled and the first empty level on four k-points that include Γ, after a search for lower electronic states. Optical permittivities and Born charges are by perturbation theory, on k-points that our DFT code refines. The ions' harmonic response, the stiffness and the Berry phases are by finite differences on a shifted 2×2×2 k-mesh, and in HSE06 on those four points.", "definitions": "Permittivities are relative and at fixed strain, stiffnesses are at fixed field, and piezoelectric constants are the proper ones. All are those of one domain, with no part from moving walls, hopping defects or a change of phase. Axis 3 is c, from a cation to the anion that it bonds along c, and the tensors are averaged about it. d33f = e33/C33 and e31f = e31 − e33·C13/C33 are a clamped film's, kt² = e33²/(e33² + ε₀·ε33·C33), and the sound speed is the longitudinal one at open circuit. The effective polar frequency is that at which one vibration with all the Born charges' strength would give the ions' part of the permittivity. The shifts are means along axis 3, for a field or a strain along it, and linearity is tested only there. Coordinations are Hoppe's effective ones.", "known_errors": ["Mean errors of r²SCAN+rVV10 against measurements at room temperature, with marks that were set beforehand: undoped wurtzites' stiffness, 5% on 15 values (mark 10%); undoped wurtzites' piezoelectric constants, 17% on 6 values (mark 20%); undoped wurtzites' static permittivity, 8% on 5 values (mark 15%); d33 in wurtzite alloys other than AlScN, 57% on 4 values (mark 30%), which misses; their gain in d33, 37% on 6 changes with doping (mark 50%); wurtzites' optical permittivity, 12% on 11 values (mark 10%) and 37% on 5 changes with doping (mark 50%), which misses.", "For GaN alone, the sizes were off by these amounts: static permittivity +0 to +1% (2 values); stiffness −2 to +5% (5 values); optical permittivity +1% (1 value).", "Most alloys' measured values are films' or resonators', and laboratories differ by up to about half, so that error may not all be the method's. Strained films, GaN's piezoelectric constants and hosts other than AlN, GaN and ZnO weren't checked against measurements.", "Against denser k-meshes, in three alloys, the semilocal permittivities, stiffnesses and e33 moved by 0.2% at most, and the shears' e by under 2%.", "In 8 polar cells VASP, along our DFT code's patterns of shifts, differed on average by 12.6% in the ions' part of ε33, 1.2% in e33 and 0.3% in C33.", "In 12 nitride alloys, the standard deviation between two or three quasi-random arrangements was 0 to 8% in e33, 1 to 12% in d33f and 0 to 5% in ε33."], "phases": {"wurtzite": {"static_permittivity_33": {"r²SCAN+rVV10": 10.81, "r²SCAN": 10.89, "PBEsol": 11.45, "LDA": 10.97, "HSE06": 10.55}, "static_permittivity_11": {"r²SCAN+rVV10": 9.72, "r²SCAN": 9.78, "PBEsol": 10.29, "LDA": 9.89, "HSE06": 9.43}, "optical_permittivity_33": {"r²SCAN+rVV10": 5.61, "r²SCAN": 5.6, "PBEsol": 6.11, "LDA": 5.91, "HSE06": 5.28}, "optical_permittivity_11": {"r²SCAN+rVV10": 5.46, "r²SCAN": 5.45, "PBEsol": 5.93, "LDA": 5.75, "HSE06": 5.15}, "e33_C_per_m2": {"r²SCAN+rVV10": 0.89, "r²SCAN": 0.82, "PBEsol": 0.84, "LDA": 0.91, "HSE06": 0.87}, "e31_C_per_m2": {"r²SCAN+rVV10": -0.46, "r²SCAN": -0.43, "PBEsol": -0.44, "LDA": -0.48, "HSE06": -0.44}, "e15_C_per_m2": {"r²SCAN+rVV10": -0.32, "r²SCAN": -0.29, "PBEsol": -0.3, "LDA": -0.33, "HSE06": -0.3}, "d33_pm_per_V": {"r²SCAN+rVV10": 3.3, "r²SCAN": 3.1, "PBEsol": 3.4, "LDA": 3.4, "HSE06": 3.2}, "d31_pm_per_V": {"r²SCAN+rVV10": -1.7, "r²SCAN": -1.6, "PBEsol": -1.7, "LDA": -1.7, "HSE06": -1.6}, "d15_pm_per_V": {"r²SCAN+rVV10": -3.5, "r²SCAN": -3.1, "PBEsol": -3.5, "LDA": -3.6, "HSE06": -3.2}, "d33f_pm_per_V": {"r²SCAN+rVV10": 2.39, "r²SCAN": 2.24, "PBEsol": 2.4, "LDA": 2.41, "HSE06": 2.36}, "e31f_C_per_m2": {"r²SCAN+rVV10": -0.71, "r²SCAN": -0.65, "PBEsol": -0.68, "LDA": -0.74, "HSE06": -0.68}, "thickness_coupling_kt2_percent": {"r²SCAN+rVV10": 2.2, "r²SCAN": 1.9, "PBEsol": 2.0, "LDA": 2.2, "HSE06": 2.2}, "C33_GPa": {"r²SCAN+rVV10": 372, "r²SCAN": 368, "PBEsol": 351, "LDA": 376, "HSE06": 370}, "C11_GPa": {"r²SCAN+rVV10": 345, "r²SCAN": 343, "PBEsol": 326, "LDA": 347, "HSE06": 348}, "C12_GPa": {"r²SCAN+rVV10": 136, "r²SCAN": 131, "PBEsol": 127, "LDA": 138, "HSE06": 132}, "C13_GPa": {"r²SCAN+rVV10": 105, "r²SCAN": 101, "PBEsol": 99, "LDA": 107, "HSE06": 103}, "C44_GPa": {"r²SCAN+rVV10": 91, "r²SCAN": 92, "PBEsol": 86, "LDA": 90, "HSE06": 95}, "sound_speed_along_c_km_per_s": {"r²SCAN+rVV10": 7.73, "r²SCAN": 7.71, "PBEsol": 7.53, "LDA": 7.69, "HSE06": 7.74}, "gap_eV": {"r²SCAN+rVV10": 2.4, "r²SCAN": 2.39, "PBEsol": 1.93, "LDA": 2.16, "HSE06": 3.23}, "lattice_constants_A": {"r²SCAN+rVV10": [3.199, 5.195], "r²SCAN": [3.206, 5.206], "PBEsol": [3.204, 5.205], "LDA": [3.174, 5.16], "HSE06": [3.208, 5.199]}, "what_explains_them_in_r²SCAN+rVV10": {"c_over_a": 1.624, "mean_u": 0.3775, "least_and_most_buckling_of_a_column_A": [0.52, 0.66], "volume_per_cation_site_A3": 23.02, "density_g_per_cm3": 6.35, "by_element": {"Ga": {"coordination": 4.0, "bond_A": 1.948, "bader_charge_e": 1.66, "born_charge_11_33_e": [2.64, 2.77], "shift_against_N_pm_per_MV_per_cm": 0.23, "shift_against_N_pm_per_percent_of_strain": 0.82}, "Yb": {"coordination": 4.0, "bond_A": 2.154, "bader_charge_e": 1.94, "born_charge_11_33_e": [2.91, 3.2], "shift_against_N_pm_per_MV_per_cm": 0.33, "shift_against_N_pm_per_percent_of_strain": 2.78}, "N": {"coordination": 3.9, "bond_A": 1.952, "bader_charge_e": -1.67, "born_charge_11_33_e": [-2.65, -2.79]}}, "effective_polar_frequency_11_33_per_cm": [549, 522], "ions'_part_of_the_permittivity_33": {"linear": 5.19, "between fields of ±1 MV/cm": 5.19}, "with_the_ions_clamped": {"e33_C_per_m2": -0.87, "C33_GPa": 447}, "ions'_part_of_e33_C_per_m2": {"linear": 1.76, "between strains of ±0.5%": 1.76}}}}, "changes": {"from": "GaN, stress-free", "the wurtzite phase's static permittivity along c": {"r²SCAN+rVV10": 0.27, "r²SCAN": 0.26, "PBEsol": 0.26, "LDA": 0.27, "HSE06": 0.27, "methods_agree_on_the_sign": "yes"}, "the wurtzite phase's e33, in C/m²": {"r²SCAN+rVV10": 0.1, "r²SCAN": 0.09, "PBEsol": 0.09, "LDA": 0.1, "HSE06": 0.1, "methods_agree_on_the_sign": "yes"}, "the wurtzite phase's d33 with its plane clamped, in pm/V": {"r²SCAN+rVV10": 0.43, "r²SCAN": 0.42, "PBEsol": 0.44, "LDA": 0.43, "HSE06": 0.44, "methods_agree_on_the_sign": "yes"}, "the wurtzite phase's thickness coupling kt², in %": {"r²SCAN+rVV10": 0.6, "r²SCAN": 0.5, "PBEsol": 0.5, "LDA": 0.5, "HSE06": 0.6, "methods_agree_on_the_sign": "yes"}, "the wurtzite phase's C33, in GPa": {"r²SCAN+rVV10": -32, "r²SCAN": -31, "PBEsol": -31, "LDA": -33, "HSE06": -31, "methods_agree_on_the_sign": "yes"}}, "r²SCAN+rVV10_structure_of_the_wurtzite_phase": {"cell_A": [[9.598, 0.0, 0.0], [0.0, 11.082, 0.0], [0.0, 0.0, 10.39]], "fractional_positions": {"Ga": "0.9998 0.0012 0.9999; 0.1654 0.2516 0.9997; 0.0022 0.1673 0.2505; 0.1659 0.4187 0.2500; 0.9976 0.9991 0.5001; 0.1652 0.2560 0.5001; 0.0006 0.1667 0.7494; 0.1665 0.4175 0.7500; 0.9996 0.4999 0.0001; 0.1664 0.7482 0.0002; 0.0022 0.6671 0.2501; 0.1622 0.9139 0.2462; 0.9975 0.4995 0.5001; 0.1626 0.7461 0.4997; 0.0005 0.6658 0.7502; 0.1656 0.9156 0.7545; 0.3326 0.0008 0.0021; 0.5005 0.2501 0.0000; 0.3310 0.1722 0.2471; 0.4992 0.4124 0.2497; 0.5015 0.2549 0.4997; 0.3329 0.1681 0.7541; 0.4988 0.4161 0.7503; 0.3332 0.4999 0.0002; 0.4957 0.7510 0.9964; 0.3299 0.6674 0.2502; 0.5003 0.9182 0.2459; 0.3335 0.5005 0.4992; 0.5029 0.7466 0.5048; 0.3322 0.6660 0.7494; 0.5008 0.9174 0.7545; 0.6678 0.0009 0.0000; 0.8340 0.2488 0.0001; 0.6667 0.1661 0.2497; 0.8347 0.4110 0.2496; 0.6700 0.9987 0.4993; 0.8335 0.2482 0.4999; 0.6665 0.1667 0.7495; 0.8347 0.4149 0.7506; 0.6671 0.4951 0.9968; 0.8376 0.7527 0.9969; 0.8374 0.9209 0.2499; 0.6691 0.4977 0.5054; 0.8347 0.7509 0.5046; 0.6674 0.6662 0.7522; 0.8336 0.9181 0.7500", "Yb": "0.3334 0.0007 0.4945; 0.6668 0.6664 0.2466", "N": "0.0015 0.0037 0.1870; 0.1646 0.2536 0.1871; 0.0016 0.1665 0.4393; 0.1647 0.4209 0.4381; 0.0011 0.0000 0.6888; 0.1669 0.2509 0.6889; 0.0006 0.1669 0.9374; 0.1665 0.4176 0.9383; 0.9982 0.5002 0.1886; 0.1661 0.7478 0.1873; 0.9966 0.6641 0.4388; 0.1499 0.9069 0.4318; 0.9995 0.4996 0.6883; 0.1662 0.7500 0.6883; 0.0008 0.6655 0.9372; 0.1659 0.9156 0.9425; 0.3304 0.0029 0.1939; 0.5001 0.2476 0.1872; 0.3329 0.1860 0.4324; 0.5024 0.4202 0.4386; 0.3327 0.0003 0.7031; 0.4996 0.2497 0.6885; 0.3325 0.1679 0.9419; 0.4982 0.4158 0.9374; 0.3342 0.5000 0.1891; 0.4827 0.7575 0.1806; 0.3337 0.6674 0.4395; 0.5172 0.9062 0.4317; 0.3332 0.4998 0.6875; 0.4996 0.7505 0.6931; 0.3316 0.6653 0.9365; 0.5006 0.9184 0.9414; 0.6683 0.0003 0.1875; 0.8351 0.2460 0.1884; 0.6657 0.1662 0.4386; 0.8331 0.4140 0.4387; 0.6662 0.0001 0.6882; 0.8335 0.2489 0.6880; 0.6668 0.1671 0.9379; 0.8353 0.4148 0.9377; 0.6673 0.4819 0.1820; 0.8500 0.7600 0.1823; 0.6698 0.6635 0.4551; 0.8340 0.9165 0.4387; 0.6672 0.4983 0.6933; 0.8343 0.7509 0.6926; 0.6672 0.6663 0.9436; 0.8337 0.9189 0.9370"}}, "run_times": ["one phase's search with PET-MAD, and its r²SCAN+rVV10 relaxations in our DFT code, 2 runs (96 atoms): 134 to 144 s each on 8 vCPUs (AMD EPYC).", "r²SCAN+rVV10 relaxations and responses to fields and strains, for 1 phase, in our DFT code (96 atoms): 103 s on one H200.", "the phases relaxed again in r²SCAN, in our DFT code, with steps from PET-MAD (96 atoms): 49 s on 8 vCPUs (AMD EPYC).", "r²SCAN relaxations and responses to fields and strains, for 1 phase, in our DFT code (96 atoms): 63 s on one H200.", "the phases relaxed again in PBEsol, in our DFT code, with steps from PET-MAD (96 atoms): 38 s on 8 vCPUs (AMD EPYC).", "PBEsol relaxations and responses to fields and strains, for 1 phase, in our DFT code (96 atoms): 77 s on one H200.", "the phases relaxed again in LDA, in our DFT code, with steps from PET-MAD (96 atoms): 51 s on 8 vCPUs (AMD EPYC).", "LDA relaxations and responses to fields and strains, for 1 phase, in our DFT code (96 atoms): 52 s on one H200.", "HSE06 relaxations and responses to fields and strains, for 1 phase, in our DFT code (96 atoms): 191 s on one H200."]}